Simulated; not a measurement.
{"formula": "C5H3ClCuN2O2", "space_group": "Pbcm", "property": "band gap and magnetic moments under pressure", "method": {"name": "r²SCAN+rVV10, from cells of slightly less and more volume with the shape and atoms relaxed, at 0 K", "program": "dft", "known_error": "In our tests of r²SCAN on nine mostly stiff crystals without moments, the gap's dE/d ln V was on average 1.0 eV from the measured one and its dE/dP 7 meV per GPa, though a soft crystal's error per GPa can be many times that, and those tests say nothing of a magnet's slopes."}, "notes": ["Its molecules, chains or layers are only weakly bound to one another, so the modulus, and any slope per GPa, is rough.", "The remaining notes are on the crystal's structure and ground state.", "r²SCAN binds monovalent Cu in oxides too weakly against divalent Cu and the metal, by about 0.1 eV for each Cu atom in our test against measurement. So it makes Cu₂O unstable against CuO and Cu, though the real one is stable. r²SCAN binds monovalent Cu in halides too weakly against divalent Cu and the metal, by 0.3 to 0.5 eV for each Cu atom in our tests against measurement. So it makes the real CuCl, CuBr and CuI unstable, and halides with less Cu too stable.", "Without a U, the gap in r²SCAN+rVV10 of a compound with moments on an open d shell can be several times too narrow.", "r²SCAN+rVV10 can choose the wrong magnetic order, or give one to a crystal that really has none."], "caution": "Some of these results are doubtful; see the notes after them.", "values": {"gap_slope_with_pressure_meV_per_GPa": -51.4, "gap_slope_with_log_volume_eV": 1.17, "least_direct_gap_slope_with_log_volume_eV": 0.78, "log_moment_slope_with_log_volume": 0.1, "hydrostatic_bulk_modulus_GPa": 22.7}, "structure": {"cell": {"a": 6.418, "b": 9.335, "c": 10.562}, "sites": [["Cu", "4a", 0, 0, 0], ["C", "4d", 0.0931, 0.029, 0.25], ["C", "4d", 0.1173, 0.4588, 0.25], ["C", "4d", 0.4676, 0.1525, 0.25], ["C", "8e", 0.3682, 0.1188, 0.1376], ["O", "8e", 0.196, 0.0669, 0.6436], ["N", "8e", 0.1802, 0.0573, 0.139], ["H", "4d", 0.381, 0.7033, 0.25], ["H", "8e", 0.4389, 0.1395, 0.0462], ["Cl", "4c", 0.8166, 0.25, 0]], "relaxed_in": "r²SCAN+rVV10", "starting_structure": "a measured one from the Crystallography Open Database"}, "ground_state": {"method": "r²SCAN+rVV10", "program": "dft", "energy_above_hull_meV_per_atom": 200, "band_gap_eV": 0.72, "magnetic_order": "antiferromagnetic"}, "notes_on_the_results": {"notes": ["With 2% less and more volume (steps of 0.02 in ln V), and the shape and atoms relaxed, in the same magnetic order, the pressure changes by +0.48 and −0.43 GPa, which is a bulk modulus of 22.7 GPa. Each 1% of volume changes a by 0.50%, b by 0.53% and c by −0.03%.", "The r²SCAN+rVV10 gap changes by −23 meV when squeezed and by +23 meV when stretched, so dE/d ln V is 1.17 eV and dE/dP is −51.4 meV per GPa.", "The least direct gap changes by −15 meV when squeezed and by +16 meV when stretched, so its dE/d ln V is 0.78 eV and its dE/dP is −34.2 meV per GPa.", "The integral of the spin density's size, which is 0.07 μB per atom, changes by −0.18% when squeezed and by +0.20% when stretched, so d ln m/d ln V is 0.10.", "Its elastic constants didn't settle whether the structure is mechanically stable, and these results are for it with its symmetry kept.", "A slope of under 1 eV in the volume is within the method's error, so even its sign is unsure."]}, "run_times": {"this_property": ["r²SCAN+rVV10 relaxation in a fixed cell, 8 runs (56 atoms, 60 k-points, spin-polarised): from 28 s (1 step) to 4.0 min (6 steps) on 16 vCPUs, summing to 17 min.", "r²SCAN+rVV10 single point with band energies, 3 runs (56 atoms, 60 k-points, spin-polarised): from 80 s to 2.6 min (both of those: bands at 86 k-points) on 16 vCPUs (Intel Xeon), summing to 5.5 min.", "Together these used 6.1 vCPU-hours."]}}